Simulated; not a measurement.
{"formula": "TiTa3Fe8", "space_group": "R3m", "property": "electric field gradients and quadrupole couplings", "method": {"name": "r²SCAN", "program": "dft", "known_error": "In our tests on 74 crystals, none a known magnet or with a U, 83 quadrupole couplings lay typically 10% from the measured ones, but small ones can be far off, and in four salts with nearly degenerate d orbitals Fe's Mössbauer splittings were mostly 1.6 to 3 times too large."}, "notes": ["The gradients are for atoms at rest. Vzz is the tensor's principal value of largest size. A coupling is the size of eQVzz/h, for the isotope's tabulated quadrupole moment Q (Stone, IAEA, INDC(NDS)-0833, 2021). A site's number counts its element's sites in the structure's order.", "Spin–orbit coupling is left out, which can move the gradients at and beside Ta. In our tests it moved some heavy elements' by next to nothing, and Bi's in Bi₂Se₃ by over half.", "The gradients are those of the magnetic state, whose order, uneven filling of the orbitals or slight distortion can give a site a gradient or an asymmetry that the structure's symmetry forbids. Where it makes a site's atoms differ, the largest is given. An NQR line leaves out the hyperfine field of that order, which would split it.", "The remaining notes are on the crystal's structure and ground state.", "r²SCAN puts the magnetic metals Cr, Fe and Co too low in energy beside many of their compounds, so one that has been made can seem unstable, most of all where that element is among its competing phases.", "A non-collinear magnetic order, of which none was calculated, may be lower.", "r²SCAN can give a metal moments that are too large, or that the real one lacks, and can choose the wrong order."], "structure": {"cell": {"a": 4.835, "c": 23.725}, "sites": [["Ti", "3a", 0, 0, 0], ["Ta", "3a", 0, 0, 0.1249], ["Ta", "3a", 0, 0, 0.4999], ["Ta", "3a", 0, 0, 0.6253], ["Fe", "3a", 0, 0, 0.3125], ["Fe", "3a", 0, 0, 0.8126], ["Fe", "9b", 0.1666, 0.8334, 0.3955], ["Fe", "9b", 0.1665, 0.8335, 0.8963]], "relaxed_in": "r²SCAN", "starting_structure": "a calculated one from the Alexandria database"}, "values": {"sites": {"Ti": {"Vzz_1e21_V_per_m2": 0.14, "asymmetry": 0.0, "Vzz_axis": "along c (towards a neighbouring Ta)", "isotope": "49Ti", "quadrupole_coupling_size_MHz": 0.81, "highest_NQR_line_MHz": 0.173}, "Ta1": {"Vzz_1e21_V_per_m2": 7.65, "asymmetry": 0.0, "isotope": "181Ta", "quadrupole_coupling_size_MHz": 586, "highest_NQR_line_MHz": 126}, "Ta2": {"Vzz_1e21_V_per_m2": 2.96, "asymmetry": 0.0, "isotope": "181Ta", "quadrupole_coupling_size_MHz": 227, "highest_NQR_line_MHz": 48.6}, "Ta3": {"Vzz_1e21_V_per_m2": -2.74, "asymmetry": 0.0, "isotope": "181Ta", "quadrupole_coupling_size_MHz": 210, "highest_NQR_line_MHz": 45.0}, "Fe1": {"Vzz_1e21_V_per_m2": -5.19, "asymmetry": 0.0}, "Fe2": {"Vzz_1e21_V_per_m2": -3.88, "asymmetry": 0.0}, "Fe3": {"Vzz_1e21_V_per_m2": -4.81, "asymmetry": 0.09}, "Fe4": {"Vzz_1e21_V_per_m2": -4.41, "asymmetry": 0.14}}}, "ground_state": {"method": "r²SCAN", "program": "dft", "energy_above_hull_meV_per_atom": 6, "magnetic_order": "ferrimagnetic"}, "notes_on_the_results": {"notes": ["At Ta1, Ta2, Ta3, Fe1, Fe2, Fe3 and Fe4, a coarser mesh of k-points may change the gradient by up to a quarter, or by 0.04 × 10²¹ V/m² where it is small."]}, "run_times": {"this_property": ["r²SCAN single point with electric field gradients, 2 runs (12 atoms, spin-polarised): 41 s (500 k-points) and 91 s (1,323 k-points) on 16 vCPUs (AMD EPYC)."]}}